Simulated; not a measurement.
{"formula": "K3AlP2", "space_group": "P-1", "property": "point defect", "of": {"defect": "interstitial K"}, "method": {"name": "DD-RSH-CAM supercell at one k-point, with the atoms held where r²SCAN+rVV10 left them after a search in PBEsol, and corrected for its size", "program": "VASP 6.6.1, with our DFT code for the band gap and the permittivities, and pydefect 0.10.1 for the correction"}, "notes": ["Charges from +1 to −1 were calculated, in a supercell of 96 atoms whose images lie 12.3 Å apart. There, at one mean-value k-point, away from Γ, VASP relaxed seven defect structures with PBEsol, and then, with r²SCAN+rVV10, the best at each charge that the defect held. A relaxation stops, often at its first step in the second functional, once it is predicted to gain under 4 meV more in the first or 8 meV in the second, and that gain is counted. One that runs out of steps may have up to 50 meV left. The size correction (after Kumagai and Oba) uses a static permittivity of 8.7 to 13.0 by axis.", "Only its likeliest places were calculated, so a lower one may have been missed. Only the nearest neighbours are listed, so longer bonds may be left out."], "caution": "Some of these results are doubtful; see the notes after them.", "structure": {"cell": {"a": 8.789, "b": 11.744, "c": 15.141, "alpha": 72.58, "beta": 73.25, "gamma": 71.86}, "sites": [["K", "2i", 0.0134, 0.3792, 0.0851], ["K", "2i", 0.0092, 0.425, 0.6597], ["K", "2i", 0.0367, 0.0813, 0.2432], ["K", "2i", 0.1552, 0.0842, 0.807], ["K", "2i", 0.1785, 0.9197, 0.4719], ["K", "2i", 0.2809, 0.2485, 0.8818], ["K", "2i", 0.31, 0.7624, 0.1821], ["K", "2i", 0.3222, 0.398, 0.194], ["K", "2i", 0.326, 0.6217, 0.482], ["K", "2i", 0.3371, 0.573, 0.7448], ["K", "2i", 0.4642, 0.9004, 0.6504], ["K", "2i", 0.4796, 0.1075, 0.0874], ["Al", "2i", 0.0927, 0.8574, 0.9912], ["Al", "2i", 0.1399, 0.2669, 0.4462], ["Al", "2i", 0.3434, 0.6114, 0.9904], ["Al", "2i", 0.3491, 0.2213, 0.5748], ["P", "2i", 0.0126, 0.7072, 0.6568], ["P", "2i", 0.0911, 0.6615, 0.1056], ["P", "2i", 0.1363, 0.1286, 0.5918], ["P", "2i", 0.1722, 0.0128, 0.0377], ["P", "2i", 0.2805, 0.7803, 0.8576], ["P", "2i", 0.3422, 0.3688, 0.4307], ["P", "2i", 0.406, 0.4092, 0.9604], ["P", "2i", 0.4954, 0.828, 0.318]], "relaxed_in": "r²SCAN+rVV10", "starting_structure": "a measured one from the Crystallography Open Database"}, "values": {"host_band_gap_eV": 1.91, "stable_charges": null, "transition_levels": null}, "ground_state": {"method": "r²SCAN+rVV10", "program": "our DFT code", "energy_above_hull_meV_per_atom": 0, "magnetic_order": "none"}, "notes_on_the_results": {"notes": ["VASP then ran DD-RSH-CAM on two of the defect's structures and on the perfect cell, with the atoms held. Those are the states that were stable in r²SCAN or might become so, and the hybrid hasn't tested any other charge. The valence-band top is the perfect cell's highest level, moved by r²SCAN's step from its k-point to the true top, and the gap of 1.9 eV is DD-RSH-CAM's by our DFT code. DD-RSH-CAM's share of exact exchange falls from 100% at short range to 20% at long range, which is the inverse of the crystal's electronic permittivity, and is half way between at 0.4 Å.", "The study in r²SCAN has these doubts. A charge more negative than 0 would be unusual for this defect, and isn't counted. Whether a charge more negative than 0 is stable isn't known, since that turns on an energy that this method can't give. The hybrid ran only on its structures, so a level beside a charge of −1 isn't settled here either.", "As the Fermi level rises through the gap, the defect's charge seems to go from +1 to −1. (+1/−1) isn't settled: at a charge of 0, the search for a trapped electron found only one that has at most a quarter of its orbital on any one atom, and whose depth this method can't give. Such a carrier can still be a small polaron that one atom shares with its neighbours. By r²SCAN or r²SCAN+rVV10, with the self-interaction taken out, most that we examined had over two thirds of their orbital on seven atoms. Whatever that state's energy, the charges +1 and −1 cross 1.49 eV above the valence-band top and 0.42 eV below the conduction-band bottom, so the donor level is at least that deep. The charge of −1 may not be stable at all, since the state at a charge of 0 may lie lower.", "Counting from the valence-band top, the study from r²SCAN+rVV10's energies, in HSE06's gap of 1.4 eV, has (+1/−1) unsettled at 1.12 eV. Not all of that study's levels are settled.", "At a charge of +1, it has 4 K at 3.19 to 3.66 Å, 3 P at 3.22 to 3.30 Å and 1 Al at 3.52 Å, and 2 K atoms have moved 1.1 Å away from it. At a charge of −1, it has 4 P at 3.15 to 3.37 Å, 5 K at 3.18 to 3.70 Å and 2 Al at 3.70 Å, and 2 K atoms have moved 1.1 to 1.4 Å away from it.", "At a charge of −1 the defect has more electrons than its kind usually holds. The extra electrons may be trapped on the host's atoms beside it, and no run shows whether they would be lower if trapped far away.", "The remaining notes are on the crystal's structure and ground state.", "An estimate puts this formula's other structure higher. It rests on a stored DFT result in our DFT code's r²SCAN, shifted by a fit to the scale of our DFT code's r²SCAN+rVV10. Only the shift depends on a structure that a learned potential relaxed.", "At its size, the gap in r²SCAN+rVV10 is typically 20 to 40% too narrow, by our tests, and can be under half the real one."], "on_the_method": {"known_error": "This sort of defect wasn't checked systematically, but donors' levels deeper than 0.1 eV were 0.4 eV from measured ones on average, and anion vacancies' 0.2 eV."}}, "run_times": {"this_property": ["Our DFT code, r²SCAN DFPT permittivity and Born charges with their ground state (48 atoms, 18 k-points, further k-points of its own for the field's response): 7.0 min on 16 vCPUs (Intel Xeon).", "Our DFT code, RPA@r²SCAN dielectric matrix at one q-point with its ground state (48 atoms, 1 k-point, 5,773 empty bands, 100 eV screening cutoff): 19 min on 16 vCPUs (Intel Xeon).", "Our DFT code, DD-RSH-CAM single point (48 atoms, 4 k-points): 2.9 min on 32 vCPUs (AMD EPYC).", "Our DFT code, r²SCAN single point, 2 runs (48 atoms): 13 s (8 k-points) and 27 s (32 k-points) on 16 vCPUs (AMD EPYC).", "Our DFT code, r²SCAN single point with band energies, 3 runs (48 atoms): from 16 s (8 k-points, bands at 7 k-points) to 35 s (8 k-points, bands at 40 k-points) on 16 vCPUs, summing to 72 s.", "Our DFT code, HSE06 single point (48 atoms, 4 k-points): 3.8 min on 32 vCPUs (Intel Xeon).", "Our DFT code, r²SCAN DFPT Γ-point phonons, permittivity and Born charges with their ground state (48 atoms, 18 k-points, further k-points of its own for the field's response): 13 min on 16 vCPUs (Intel Xeon).", "pydefect, finite-size charge corrections, 14 runs: 2 to 4 s each on 4 vCPUs, summing to 34 s.", "Its runs, timed or not, include those on the perfect crystal, and the semilocal search for the defect's structures."]}}